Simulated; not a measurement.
{"formula": "CdS", "space_group": "P6_3mc", "property": "the optical frequencies, with the atoms that move in each", "method": {"name": "lattice dynamics at Γ, starting from the crystal as relaxed in HSEsol", "program": "our DFT code", "run_in": "HSEsol", "as_run": ["Our DFT code calculated the vibrations at Γ by perturbation theory in HSEsol, for the relaxed crystal."], "in_general": "The harmonic frequencies at the zone centre of the primitive cell are calculated in the ground state's own method and magnetic order, for a metal or an insulator. They leave out the longitudinal shift, anharmonicity and the rest of the zone, so they can't show that a crystal is stable. Against 15 or more crystals' measurements, r²SCAN's and HSE06's highest frequency was typically 2 or 3% off, more if soft. Our DFT code gives the force constants, or VASP the forces on displaced atoms, from which our own scripts take them. The scripts impose the crystal's symmetry and the acoustic sum rule, and find the modes."}, "notes": ["Our DFT code calculated the vibrations at Γ by perturbation theory in HSEsol, for the relaxed crystal."], "structure": {"cell": {"a": 4.122, "c": 6.693}, "sites": [["Cd", "2b", "1/3", "2/3", 0], ["S", "2b", "1/3", "2/3", 0.377]], "relaxed_in": "HSEsol", "starting_structure": "a measured one from the Crystallography Open Database"}, "values": {"lowest_optical_vibration_at_Γ_in_cm⁻¹": 45, "highest_vibration_at_Γ_without_the_longitudinal_shift_in_cm⁻¹": 306}, "notes_on_the_results": {"notes": ["Optical vibrations at Γ in cm⁻¹, each with the element that has the largest share of its kinetic energy: 45 (×2, 83% Cd), 138 (97% Cd), 234 (78% S), 242 (×2, 78% S), 256 (×2, 83% S), 306 (97% S). In a polar crystal these are the transverse frequencies.", "Each element's frequency in cm⁻¹, if one of its atoms moved in every primitive cell, all in step, with the other atoms held, as a root mean square over sites and directions: Cd 119 and S 236. The root mean square of all the frequencies at Γ, with the three acoustic ones as zero, is 187 cm⁻¹."]}, "run_times": {"this_calculation": ["Our DFT code, HSEsol DFPT Γ-point phonons with their ground state (4 atoms, 196 k-points): 2.6 min on 16 vCPUs (Intel Xeon)."]}}